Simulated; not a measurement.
{"title": "Electromigration barriers: the Si adatom on HfSi2(021)", "crystal": {"formula": "HfSi2", "structure": "C49", "space group": "Cmcm (63)", "r²SCAN conventional cell's edges in Å, and its angles": [3.656, 14.59, 3.641, 90.0, 90.0, 90.0]}, "face": "An ideal cut, bare and relaxed, with no search for a reconstruction or segregation. It has Si outermost. Of this plane's 6 ideal cuts it's the lowest in r²SCAN, at the exact composition. Of the 5 densest lattice planes that were compared, this has the lowest r²SCAN surface energy, as the mean of a cut's two sides. Those cuts are all between whole layers. A face with only part of its top layer wasn't among them, and can be lower.", "method": "Plane-wave PAW DFT, in a periodic slab of 90 atoms, 8.9 Å thick, with its lowest layers held, about 15 Å of vacuum and a dipole correction, at the perfect crystal's lattice at 0 K, with no spin–orbit coupling or zero-point energy. The learned potential PET-MAD proposed the starting structures, and gives none of the values. Structures and vibrations are r²SCAN's, without spin, with 0.25 eV of Gaussian smearing and k-points about 0.26 Å⁻¹ apart. Energies are single points on an interpolated mesh that is twice as fine, extrapolated from 0.15 eV of smearing to none, each with a search for lower electronic and magnetic states at 0.39 Å⁻¹. PBEsol and RPBE take those structures, scaled to their own volumes of the crystal. The smooth cutoff's middle is 360 eV in r²SCAN and 360 eV in the others. The vibrations of form 2 and form 3 were run separately, in 8 minutes on an H100, and aren't among its listed runs.", "lab_check": "This method missed its lab check. The main method differed from 11 measured barriers of a metal's own adatom, on faces of Al, Cu, Ir, Rh and W, by 22% on average (9 too high), and gave no value for 1 more. Our limit for passing is 20%. Vacancies, formation energies and compounds' faces are unchecked.", "our_tests": "In r²SCAN, on pure metals, larger slabs moved 47 defects' easiest barriers on average by 5% of their mean size (0.29 eV at most, and 8 by over 10%), their formation energies by 10% (0.22 eV, and 22), and 39 activation energies by 4% (0.28 eV, and 7). Denser k-points moved barriers and activation energies by under 1% on average, and δD's prefactor by up to twofold. Compounds' faces weren't tested so. A search can miss a lower form or route. ", "about": "As this defect travels it carries 1 Si atom with it. A migration barrier is the highest saddle of the lowest route found on which the defect advances without end, over the lowest form that has the same atoms, which needn't lie on that route. How much it carries depends on its number too, so the activation energy adds its formation energy, with atoms taken from or given to the bulk. That is an effective energy at 300 °C, with the chemical potentials that the bulk's single defects set at the exact composition. δD is its number per area in equilibrium, with its vibrations' entropy, times its diffusion coefficient and an atom's volume, on a terrace with no steps or thermal expansion. Neither δD nor the activation energy is given where it forms for under 0.15 eV in this slab, since a face with so cheap a defect wouldn't stay as it was cut. Rates are from classical harmonic transition-state theory, with the forms in equilibrium with each other, and are poor for barriers under about 0.15 eV. All methods use r²SCAN's vibrations of all the free atoms, in which any mode under 0.7 THz counts as that, but for a saddle's unstable one. Diffusion is that of a walk on the listed hops. A hop with no prefactor of its own takes that of r²SCAN's limiting one, and a form with no vibrations of its own takes the entropy of r²SCAN's lowest. The walk's count of parallel paths can be threefold off. The temperatures stand for a working chip, an accelerated test and the hottest step in making its wiring, at zero pressure. The current's force isn't calculated here. Lengths are in Å, volumes in Å³, charges in e and moments in μB. Bader charges are rough, and are left out where the program found their basins unstable.", "search": {"about": "The potential tried the extra atom's hops, alone and in exchange with a neighbour. The defect could have at most two further misplaced atoms or empty sites, within about 5 Å, and no deeper than 1.6 Å. That width left out its displaced neighbours. A second search, from another seed, went on from the first. It sought no saddle over 7 eV. r²SCAN screened the likely hops by single points, and refined the lowest routes by climbing-image elastic bands.", "on the potential": {"forms": 17, "elastic bands": 469}, "in r²SCAN": {"single points": 25, "relaxations": 5, "elastic bands": 6}}, "supercell": [[9.1402, -8.1532, 0.0], [9.1402, 8.1532, 0.0], [0.0, 0.0, 24.0]], "top layers of the clean face, in r²SCAN": {"Si": {"mean Bader charge": -0.67}, "Hf": {"mean Bader charge": 1.55}}, "forms, with energies over each method's lowest": [{"form": 1, "energy, eV": {"r²SCAN": 0.0, "PBEsol": 0.0, "RPBE": 0.0}, "in r²SCAN": {"parts": [{"part": "Si adatom", "height over the top": 1.03, "straight beneath": "Si, 4.3 down", "neighbours": {"Si": "1 at 2.26, 1 at 2.32", "Hf": "2 at 2.98"}, "Bader charge": -0.08}], "structure": {"elements, in order": "Si25Hf10Si36Hf20", "positions": [[10.9682, -5.1878, 6.5], [12.7962, -0.4143, 6.8479], [10.9682, -1.2335, 8.4739], [10.9682, -4.6131, 8.8218], [1.828, 1.339, 9.7581], [5.4841, 2.9654, 6.5], [16.4523, -0.4143, 6.8479], [14.6242, -1.2335, 8.4739], [5.4841, 3.5401, 8.8218], [5.4841, 1.339, 9.7581], [9.1402, 2.9654, 6.5], [1.828, -0.4143, 6.8479], [9.1402, 6.9197, 8.4739], [9.1402, 3.5401, 8.8218], [9.1402, 1.339, 9.7581], [12.7962, 2.9654, 6.5], [5.4841, -0.4143, 6.8479], [3.6561, -1.2335, 8.4739], [12.7962, 3.5401, 8.8218], [12.7962, 1.339, 9.7581], [7.3121, -5.1878, 6.5], [9.1402, -0.4143, 6.8479], [7.3121, -1.2335, 8.4739], [7.3121, -4.6131, 8.8218], [16.4523, 1.339, 9.7581], [12.7962, -3.1134, 7.5355], [3.6561, 1.4656, 7.7863], [7.3121, 5.0398, 7.5355], [7.3121, 1.4656, 7.7863], [10.9682, 5.0398, 7.5355], [10.9682, 1.4656, 7.7863], [5.4841, -3.1134, 7.5355], [14.6242, 1.4656, 7.7863], [9.1402, -3.1134, 7.5355], [9.1401, -6.6876, 7.7863], [12.7965, -2.053, 10.1309], [10.9682, -2.8639, 11.7484], [10.9681, -6.1973, 12.1307], [12.7958, -0.199, 13.0667], [12.8401, -3.7069, 13.4304], [10.9689, -4.3645, 14.9332], [1.8286, -0.0194, 15.4598], [7.3154, 6.1082, 10.1222], [14.6251, -2.8534, 11.7247], [5.4831, 1.9459, 12.1084], [16.45, -0.2103, 13.0682], [7.3167, 4.4392, 13.4474], [5.5172, 3.7705, 14.971], [5.4807, -0.0106, 15.3884], [10.9682, 6.1097, 10.1307], [9.1429, 5.3074, 11.7259], [9.1412, 1.9557, 12.1111], [1.828, -0.1882, 13.1008], [10.9681, 4.4494, 13.4507], [9.1466, 3.7681, 14.9681], [9.1419, -0.0005, 15.3802], [5.4808, -2.0449, 10.1222], [3.6533, -2.8458, 11.7258], [12.7952, 1.9557, 12.1111], [5.4863, -0.2102, 13.0683], [5.4794, -3.714, 13.4474], [12.7895, 3.768, 14.968], [12.7946, -0.0005, 15.3803], [9.1398, -2.053, 10.131], [7.3113, -2.8534, 11.7248], [7.3131, -6.2073, 12.1085], [9.1406, -0.1991, 13.0667], [9.0965, -3.7069, 13.4309], [7.2788, -4.3826, 14.9712], [16.4555, -0.0106, 15.3884], [1.8266, 2.0905, 16.4207], [12.7999, -4.7463, 10.7832], [10.9682, -0.1594, 11.0986], [3.6851, 1.7262, 14.1218], [10.9683, -1.7537, 14.284], [7.3118, 3.4125, 10.7843], [14.6237, -0.1556, 11.0954], [7.3071, 1.7204, 14.092], [14.629, -1.7663, 14.2943], [10.9682, 3.4152, 10.7837], [9.1423, 8.0024, 11.0938], [10.9682, 1.7284, 14.0978], [9.1319, 6.3849, 14.291], [5.4844, -4.7407, 10.7843], [3.6539, -0.1508, 11.0938], [14.6293, 1.7204, 14.092], [3.6643, -1.7683, 14.2908], [9.1365, -4.7463, 10.7832], [7.3127, -0.1556, 11.0953], [9.111, -6.427, 14.1221], [7.3074, -1.7663, 14.2945]]}}}, {"form": 2, "energy, eV": {"r²SCAN": 0.27, "PBEsol": 0.1, "RPBE": 0.23}, "in r²SCAN": {"parts": [{"part": "Si adatom", "height over the top": 0.23, "straight beneath": "Si, 2.4 down", "neighbours": {"Si": "2 at 2.33, 1 at 2.39", "Hf": "2 at 2.92"}}], "its vibrations' entropy over form 1's, in k": 2.2, "its share of these defects at 300 °C": 0.04}}, {"form": 3, "energy, eV": {"PBEsol": 0.17, "RPBE": 0.27}, "in r²SCAN": {"parts": [{"part": "Si adatom", "height over the top": 0.13, "straight beneath": "Si, 2.3 down", "neighbours": {"Si": "1 at 2.34, 1 at 2.37, 1 at 3.12", "Hf": "1 at 2.83, 1 at 2.88"}}], "dumbbell": "Si and Si share Si's site, 3.12 Å apart.", "other atoms far off any site, with that distance": [["Si", 1.71]], "its vibrations' entropy over form 1's, in k": 1.7, "its share of these defects at 300 °C": 0.02}}, {"form": 4, "energy, eV": {"r²SCAN": 0.53, "PBEsol": 0.49, "RPBE": 0.43}, "in r²SCAN": {"parts": [{"part": "Si adatom", "height over the top": 1.28, "straight beneath": "Hf, 5.6 down", "neighbours": {"Si": "2 at 2.28", "Hf": "1 at 2.98, 1 at 3.05"}}]}}], "hops, with energies likewise": [{"hop": 1, "from form": 2, "to form": 3, "moves": ["Si goes 1.49 Å, from Si's site to off the sites"], "saddle, eV": {"r²SCAN": 0.35, "PBEsol": 0.19, "RPBE": 0.31}, "r²SCAN Vineyard prefactor from form 1, THz": 13.0}, {"hop": 2, "from form": 2, "to form": 1, "moves": ["Si goes 3.07 Å"], "saddle, eV": {"r²SCAN": 0.98, "PBEsol": 0.85, "RPBE": 0.85}}, {"hop": 3, "from form": 4, "to form": 1, "moves": ["Si goes 2.77 Å"], "saddle, eV": {"r²SCAN": 1.03, "PBEsol": 0.89, "RPBE": 0.88}}, {"hop": 4, "from form": 4, "to form": 2, "moves": ["Si goes 4.31 Å"], "saddle, eV": {"r²SCAN": 1.45, "PBEsol": 1.34, "RPBE": 1.26}, "r²SCAN Vineyard prefactor from form 1, THz": 31.0}], "directions": {"along [100]": {"the hops in one period of r²SCAN's route, each in some orientation and sense": [1, 1], "limiting hop": {"r²SCAN": 1, "PBEsol": 1, "RPBE": 1}, "migration barrier, eV": {"r²SCAN": 0.35, "PBEsol": 0.19, "RPBE": 0.31, "spread": "0.16 eV, or 57% of their mean size"}, "form 1 isn't on this route, whose barrier from its own lowest form is, in eV": {"r²SCAN": 0.08, "PBEsol": 0.09, "RPBE": 0.07}, "rates": {"r²SCAN unstable mode, i THz": 2.1, "r²SCAN Vineyard prefactor from form 1, in the fixed cell, THz": 13.0, "log10 of the passages over one such saddle each way, per second, over the number of defects in the lowest form": {"100 °C": {"r²SCAN": 8.4, "PBEsol": 10.6, "RPBE": 9.0, "spread": 2.2}, "300 °C": {"r²SCAN": 10.1, "PBEsol": 11.5, "RPBE": 10.4, "spread": 1.4}, "400 °C": {"r²SCAN": 10.5, "PBEsol": 11.7, "RPBE": 10.8, "spread": 1.2}}}, "log10 of the defect's own diffusion coefficient at 300 °C, in cm²/s": {"r²SCAN": -5.1, "PBEsol": -4.1, "RPBE": -4.8}, "limiting saddle, in r²SCAN": {"moving atoms": [{"element": "Si", "off the straight line": 0.12, "neighbours": {"Si": "1 at 2.37, 1 at 2.60, 1 at 2.68", "Hf": "1 at 2.72, 1 at 2.82"}, "Bader charge": -0.36}], "structure": {"elements, in order": "Si25Hf10Si36Hf20", "positions": [[10.9682, -5.1878, 6.5], [12.7962, -0.4143, 6.8479], [10.9682, -1.2335, 8.4739], [10.9682, -4.6131, 8.8218], [1.828, 1.339, 9.7581], [5.4841, 2.9654, 6.5], [16.4523, -0.4143, 6.8479], [14.6242, -1.2335, 8.4739], [5.4841, 3.5401, 8.8218], [5.4841, 1.339, 9.7581], [9.1402, 2.9654, 6.5], [1.828, -0.4143, 6.8479], [9.1402, 6.9197, 8.4739], [9.1402, 3.5401, 8.8218], [9.1402, 1.339, 9.7581], [12.7962, 2.9654, 6.5], [5.4841, -0.4143, 6.8479], [3.6561, -1.2335, 8.4739], [12.7962, 3.5401, 8.8218], [12.7962, 1.339, 9.7581], [7.3121, -5.1878, 6.5], [9.1402, -0.4143, 6.8479], [7.3121, -1.2335, 8.4739], [7.3121, -4.6131, 8.8218], [16.4523, 1.339, 9.7581], [12.7962, -3.1134, 7.5355], [3.6561, 1.4656, 7.7863], [7.3121, 5.0398, 7.5355], [7.3121, 1.4656, 7.7863], [10.9682, 5.0398, 7.5355], [10.9682, 1.4656, 7.7863], [5.4841, -3.1134, 7.5355], [14.6242, 1.4656, 7.7863], [9.1402, -3.1134, 7.5355], [9.1402, -6.6876, 7.7863], [12.7886, -2.0423, 10.1181], [10.9496, -2.8402, 11.7273], [10.96, -6.2133, 12.1156], [12.8117, -0.2299, 13.0932], [12.7565, -3.6629, 13.2001], [10.8086, -4.4991, 14.9565], [1.8164, 0.0077, 15.3964], [7.3235, 6.1146, 10.1148], [14.6334, -2.8492, 11.738], [5.4929, 1.9473, 12.1284], [16.4185, -0.2458, 13.0871], [7.3527, 4.481, 13.2769], [6.4663, 3.9052, 15.4026], [5.4831, 0.058, 15.3929], [10.9835, 6.1144, 10.1191], [9.1605, 5.3108, 11.7244], [9.149, 1.9292, 12.1035], [1.8241, -0.2058, 13.0836], [10.9889, 4.4612, 13.4462], [9.1033, 3.7402, 14.9659], [9.1777, -0.0342, 15.3945], [5.4771, -2.0433, 10.1225], [3.6569, -2.8503, 11.7424], [12.7937, 1.938, 12.1119], [5.4831, -0.2053, 13.0803], [5.4737, -3.7142, 13.4747], [12.7788, 3.7804, 14.9985], [12.817, 0.0524, 15.4155], [9.1177, -2.0349, 10.1106], [7.3021, -2.8462, 11.7309], [7.3043, -6.2271, 12.1064], [9.1658, -0.2357, 13.0773], [9.0805, -3.67, 13.405], [7.3271, -4.3793, 14.9932], [16.4149, -0.0074, 15.408], [3.8975, 4.2582, 15.5133], [12.7938, -4.7604, 10.7699], [10.9742, -0.151, 11.095], [3.6355, 1.7381, 14.1153], [11.0271, -1.8018, 14.3175], [7.3161, 3.4063, 10.77], [14.6208, -0.1503, 11.0834], [7.3661, 1.6928, 14.0983], [14.6019, -1.8452, 14.3217], [10.9677, 3.4179, 10.7895], [9.1373, 8.0027, 11.1078], [10.9637, 1.7273, 14.1017], [9.1177, 6.3819, 14.3043], [5.4829, -4.7384, 10.7891], [3.6548, -0.1504, 11.1025], [14.6228, 1.7219, 14.0848], [3.6586, -1.7547, 14.3034], [9.1386, -4.7334, 10.7891], [7.3135, -0.1546, 11.1005], [9.1056, -6.4404, 14.109], [7.304, -1.7593, 14.3048]]}}}, "across [100]": {"the hops in one period of r²SCAN's route, each in some orientation and sense": [4, 2, 3], "limiting hop": {"r²SCAN": 4, "PBEsol": 4, "RPBE": 4}, "migration barrier, eV": {"r²SCAN": 1.45, "PBEsol": 1.34, "RPBE": 1.26, "spread": "0.19 eV, or 14% of their mean size"}, "rates": {"r²SCAN unstable mode, i THz": 3.3, "r²SCAN Vineyard prefactor from form 1, in the fixed cell, THz": 31.0, "log10 of the passages over one such saddle each way, per second, over the number of defects in the lowest form": {"100 °C": {"r²SCAN": -6.1, "PBEsol": -4.6, "RPBE": -3.5, "spread": 2.6}, "300 °C": {"r²SCAN": 0.7, "PBEsol": 1.7, "RPBE": 2.4, "spread": 1.7}, "400 °C": {"r²SCAN": 2.6, "PBEsol": 3.5, "RPBE": 4.1, "spread": 1.5}}}, "log10 of the defect's own diffusion coefficient at 300 °C, in cm²/s": {"r²SCAN": -13.2, "PBEsol": -12.5, "RPBE": -11.5}, "limiting saddle, in r²SCAN": {"moving atoms": [{"element": "Si", "off the straight line": 0.57, "neighbours": {"Si": "1 at 2.27, 1 at 3.44", "Hf": "1 at 2.70"}, "Bader charge": 0.07}], "structure": {"elements, in order": "Si25Hf10Si36Hf20", "positions": [[10.9682, -5.1878, 6.5], [12.7962, -0.4143, 6.8479], [10.9682, -1.2335, 8.4739], [10.9682, -4.6131, 8.8218], [1.828, 1.339, 9.7581], [5.4841, 2.9654, 6.5], [16.4523, -0.4143, 6.8479], [14.6242, -1.2335, 8.4739], [5.4841, 3.5401, 8.8218], [5.4841, 1.339, 9.7581], [9.1402, 2.9654, 6.5], [1.828, -0.4143, 6.8479], [9.1402, 6.9197, 8.4739], [9.1402, 3.5401, 8.8218], [9.1402, 1.339, 9.7581], [12.7962, 2.9654, 6.5], [5.4841, -0.4143, 6.8479], [3.6561, -1.2335, 8.4739], [12.7962, 3.5401, 8.8218], [12.7962, 1.339, 9.7581], [7.3121, -5.1878, 6.5], [9.1402, -0.4143, 6.8479], [7.3121, -1.2335, 8.4739], [7.3121, -4.6131, 8.8218], [16.4523, 1.339, 9.7581], [12.7962, -3.1134, 7.5355], [3.6561, 1.4656, 7.7863], [7.3121, 5.0398, 7.5355], [7.3121, 1.4656, 7.7863], [10.9682, 5.0398, 7.5355], [10.9682, 1.4656, 7.7863], [5.4841, -3.1134, 7.5355], [14.6242, 1.4656, 7.7863], [9.1402, -3.1134, 7.5355], [9.1402, -6.6876, 7.7863], [12.7998, -2.044, 10.1292], [10.9682, -2.8464, 11.7056], [10.9676, -6.2013, 12.1154], [12.7886, -0.2323, 13.0888], [12.8054, -3.7038, 13.4102], [10.9861, -4.4128, 14.9085], [1.826, -0.0092, 15.3915], [7.3142, 6.1039, 10.1299], [14.6338, -2.8458, 11.7224], [5.4865, 1.9497, 12.1133], [16.4536, -0.2121, 13.0694], [7.3117, 4.4274, 13.4878], [5.436, 3.772, 14.9871], [5.4822, -0.003, 15.3889], [10.9658, 6.0999, 10.1338], [9.1402, 5.301, 11.7343], [9.1395, 1.9503, 12.1199], [1.8262, -0.2068, 13.0745], [10.9666, 4.4319, 13.4588], [9.1504, 3.7577, 14.9927], [9.1273, -0.0367, 15.4055], [5.4835, -2.0492, 10.131], [3.6545, -2.8532, 11.7305], [12.7933, 1.933, 12.1197], [5.4821, -0.2063, 13.0722], [5.4812, -3.7118, 13.4538], [12.7972, 3.7631, 14.984], [12.9046, 0.1267, 15.4583], [9.1355, -2.0423, 10.1297], [7.3114, -2.851, 11.7243], [7.3211, -6.2078, 12.1024], [9.1417, -0.2051, 13.0785], [9.1132, -3.7234, 13.459], [7.3041, -4.3875, 14.9838], [16.4515, -0.0019, 15.389], [2.8062, 6.687, 16.756], [12.8, -4.7425, 10.7816], [10.9682, -0.143, 11.084], [3.6592, 1.7169, 14.0992], [10.9633, -1.7973, 14.2585], [7.3116, 3.4116, 10.7898], [14.6231, -0.148, 11.096], [7.3119, 1.7102, 14.1088], [14.6267, -1.7797, 14.2785], [10.9704, 3.4064, 10.7899], [9.1428, 7.9993, 11.0956], [10.9612, 1.7253, 14.1195], [9.1362, 6.3747, 14.2952], [5.4833, -4.7443, 10.7877], [3.6545, -0.1528, 11.098], [14.6543, 1.7434, 14.0751], [3.6547, -1.7712, 14.2954], [9.1393, -4.7411, 10.7797], [7.312, -0.1519, 11.0964], [9.1303, -6.4429, 14.1015], [7.313, -1.7718, 14.2921]]}}}}, "for reference, copper's adatom on (111), calculated alike": {"migration barrier, eV": {"r²SCAN": 0.05, "PBEsol": 0.05, "RPBE": 0.05}, "activation energy, with its formation, eV": {"r²SCAN": 0.94, "PBEsol": 0.99, "RPBE": 0.75}}, "doubts": ["Some of these results are doubtful; see the notes after them."], "notes_on_the_results": {"doubts": ["We chose this cut among ideal ones. ", "In r²SCAN the Si adatom on (021) forms for under 0.15 eV, so in equilibrium this face wouldn't stay as it was cut."]}, "run_times": ["r²SCAN relaxation of the crystal, and its stresses in each functional, in the DFT code (6 atoms): 218 s on 16 vCPUs (AMD EPYC).", "r²SCAN relaxation of the clean face in the DFT code (18 atoms): 26 s on 16 vCPUs (Intel Xeon).", "r²SCAN relaxation, 6 runs (90 to 91 atoms): 9 to 21 s each on one H100.", "r²SCAN single point, with a search for lower electronic states, in the DFT code, 9 runs (90 to 91 atoms): 18 to 32 s each on one H100.", "PBEsol single point, with a search for lower electronic states, in the DFT code (90 atoms): 80 s on 16 vCPUs (Intel Xeon).", "RPBE single point, with a search for lower electronic states, in the DFT code (90 atoms): 84 s on 16 vCPUs (Intel Xeon).", "r²SCAN vibrations in the DFT code (90 atoms): 3,028 s on 16 vCPUs (Intel Xeon).", "search for forms and paths on a learned potential (91 atoms): 2,199 s on 16 vCPUs (AMD EPYC).", "r²SCAN single points on proposed structures in the DFT code, 6 runs (91 atoms): 13 to 21 s each on one H100.", "r²SCAN climbing-image elastic band in the DFT code, 6 runs (91 atoms): 19 to 49 s each on one H100.", "PBEsol single point, with a search for lower electronic states, in the DFT code, 8 runs (91 atoms): 12 to 21 s each on one H100.", "RPBE single point, with a search for lower electronic states, in the DFT code, 8 runs (91 atoms): 11 to 28 s each on one H100.", "r²SCAN vibrations, for some of the atoms, in the DFT code, 11 runs (91 atoms): 76 to 107 s each on one H100.", "search for forms and paths on a learned potential (91 atoms): 3,026 s on 32 vCPUs (AMD EPYC)."]}